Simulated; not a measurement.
{"material": "amorphous SiO₂/largely crystalline HfO₂ with an oxide layer of 50% Lu and 50% P", "family": "dipole layers between amorphous silica and largely crystalline hafnia", "design": {"dopant": "P", "codopant": "Lu", "share": 50}, "added_cations_1e14_per_cm2": {"Lu": 3.63, "P": 3.63}, "method": "Learned potentials made this structure. NEP89 quenched the two films, and PET-MAD relaxed them, and then, with every mass set to 25 u, melted the middle of the stack at 5000 K, held it at 3200 K for 4.5 ps, cooled it to 1400 K in 9 ps and then to 100 K, and relaxed it. r²SCAN at 500 eV (PAW, Γ point, dipole correction) then relaxed it for up to 12 steps, towards 0.12 eV/Å. Atoms tagged 0 stayed where the potentials put them, and those tagged 2 moved as one body. The undoped stacks' and crystalline oxides' values were calculated beforehand in the DFT code, with the same PAW files. A threshold shift is the vacuum step of a blank, which is the same stack with a layer of HfO₂, less this stack's. In trials with P alone, no chain of bonds joined the silica to the hafnia in 3 of 16 cells. The shift of such a cell is that of two separate faces with the oxide between them, and not of a bonded gate stack.", "check_against_measurements": "This method missed its check: for six elements, differences between mean shifts were 0.32 V off, where 0.25 was allowed and predicting no change gives 0.44. That supports a large change's direction, and not its size. The other quantities are unchecked. No measured shift was compared for Lu. No measured shift was compared for P.", "limits": "There is no silicon channel, gate metal or fixed charge, and the layer was put at the interface by hand. The potentials have no explicit long-range electrostatics. PET-MAD's energies favour large dipoles more than r²SCAN's do, so it probably exaggerates differences between layers. The slab's free faces can set its gap. The melt's height is fixed by an assumed volume for each oxide, which the added thickness mostly repeats.", "note": "This is one small glass. Its step scatters from glass to glass by 0.6 to 1.2 V, depending on the layer, so only the mean of many is a prediction. A state's shares are as the DFT code divides it among the atoms, and another division would give other shares.", "zero_of_the_shifts": "The blank only adds HfO₂ to HfO₂, which should shift nothing, yet its vacuum step lies 0.26 ± 0.05 V from that of the stack with no layer, for an unknown cause. So the zero of these shifts is unsure by about that much, and those from the blank were mostly more negative than the measured ones.", "threshold_shift_of_all_cells_V": {"mean": -0.295, "standard_error": 0.094, "cells": 126, "mean_from_the_stack_with_no_layer": -0.034}, "r2SCAN": {"vacuum_step_hafnia_less_silica_eV": -0.895, "slab_gap_eV": 4.271, "highest_filled_state_shares": {"Si": 0.0, "O": 0.95, "Hf": 0.04, "P": 0.0, "Lu": 0.0}, "lowest_empty_state_shares": {"Si": 0.02, "O": 0.47, "Hf": 0.47, "P": 0.01, "Lu": 0.04}, "threshold_shift_V": -0.501, "largest_force_left_eV_per_angstrom": 0.054, "dopants": {"Lu": {"effective_coordination_number": 5.25, "oxygen_bond_angstrom": 2.201, "share_of_its_oxygens_on_Si": 0.17, "share_of_its_oxygens_on_Hf": 0.78}, "P": {"effective_coordination_number": 3.95, "oxygen_bond_angstrom": 1.537, "share_of_its_oxygens_on_Si": 0.31, "share_of_its_oxygens_on_Hf": 0.56}}, "Si_O_Si_bridges": 42, "oxygens_on_one_Si": 12, "O_O_bonds": 0}, "structure_from_the_learned_potentials": {"cell_angstrom": [10.5, 10.5, 30.0], "elements": "Si O O Si O O O O O O O O O O Si O O O O Si O Si O Si O O O Si O O Si O Si Si O O O O O Si O O Si Si Si Si Si O O O O O O Si Si O O O Si Si Si Si O O O O O O Si Si O O O O Hf O O Hf Hf O O Hf O O O O O Hf Hf O O Hf Hf O O Hf O O O O O Hf O O O Hf Hf Hf O O Hf O O O Hf O O O O O O O O Hf O Hf Hf Hf Hf O O O O O O O O Hf Hf Hf Hf O O O P O P O O Lu O O O O O Lu O O P P O O O Lu Lu O O O", "tags": "100111110011010010000000101011011001100100010100000110010011110011111001221221222221111112221121211121212221121212221122112211212111221212221111111111111111111111111111", "positions_angstrom": [[5.982, 5.273, 10.092], [6.033, 1.217, 6.513], [3.886, 8.082, 8.829], [4.224, 5.972, 12.595], [1.413, 8.805, 12.707], [9.517, 7.494, 10.491], [0.065, 9.836, 10.545], [6.552, 3.739, 10.282], [4.447, 2.524, 8.239], [1.002, 2.716, 5.476], [1.888, 3.204, 12.431], [8.279, 1.683, 10.97], [8.086, 0.843, 8.198], [1.542, 7.638, 9.986], [3.244, 1.565, 8.769], [6.092, 9.52, 8.045], [0.443, 6.109, 12.053], [9.304, 9.105, 8.247], [6.905, 5.936, 6.241], [1.547, 9.244, 6.08], [5.449, 5.414, 8.492], [9.769, 4.477, 8.708], [0.288, 3.91, 7.608], [2.596, 6.413, 6.203], [6.057, 1.031, 10.14], [10.462, 9.365, 5.8], [7.975, 9.707, 10.324], [6.982, 0.121, 7.215], [3.339, 5.026, 13.523], [4.692, 5.412, 11.165], [2.14, 1.703, 6.091], [8.555, 4.12, 12.018], [6.533, 0.039, 14.328], [4.805, 9.402, 9.016], [7.857, 9.764, 6.146], [8.984, 3.358, 9.451], [6.288, 0.224, 12.73], [8.753, 5.523, 8.018], [1.642, 5.239, 5.605], [2.566, 1.919, 11.74], [5.622, 3.816, 6.34], [9.032, 7.354, 6.184], [8.516, 5.862, 6.454], [7.639, 0.732, 9.838], [4.952, 2.414, 6.689], [0.558, 10.045, 12.059], [9.152, 8.893, 6.612], [4.192, 6.049, 6.183], [2.104, 0.169, 5.539], [2.278, 7.878, 5.498], [9.487, 4.816, 5.593], [2.616, 2.079, 10.143], [3.376, 8.523, 14.338], [5.515, 5.344, 6.856], [2.284, 7.912, 8.58], [4.902, 9.483, 10.693], [2.138, 6.531, 7.758], [2.01, 1.713, 7.727], [9.336, 8.999, 9.848], [4.913, 7.865, 14.753], [0.431, 6.614, 10.528], [8.048, 3.294, 10.78], [3.814, 0.082, 8.607], [1.738, 9.137, 7.683], [0.259, 5.292, 9.684], [1.534, 0.759, 12.178], [7.08, 6.264, 10.713], [4.07, 1.306, 12.048], [5.296, 0.39, 11.454], [0.465, 4.179, 6.018], [3.65, 2.209, 5.741], [8.101, 10.182, 14.714], [7.212, 10.072, 24.458], [1.965, 3.061, 24.475], [6.929, 8.405, 20.268], [1.965, 10.066, 24.463], [4.408, 6.558, 24.524], [6.977, 1.307, 20.134], [5.837, 3.061, 22.984], [9.652, 3.065, 24.521], [7.212, 3.068, 24.451], [0.592, 10.066, 22.991], [9.654, 6.568, 24.515], [0.641, 6.448, 20.747], [6.164, 1.295, 15.237], [6.042, 10.164, 20.915], [0.998, 3.087, 20.963], [1.294, 4.793, 13.471], [2.553, 4.109, 16.907], [1.964, 6.568, 24.474], [4.408, 3.056, 24.519], [0.594, 3.068, 23.0], [2.352, 4.809, 20.436], [6.206, 3.013, 20.875], [9.977, 4.816, 22.706], [9.557, 4.465, 15.966], [2.001, 8.314, 22.512], [7.676, 3.942, 16.087], [7.433, 6.938, 18.813], [9.736, 5.122, 14.161], [7.249, 8.316, 22.506], [1.674, 8.183, 20.279], [9.975, 8.317, 22.7], [6.643, 2.214, 18.346], [2.004, 4.818, 22.518], [8.507, 8.316, 24.088], [3.256, 1.309, 24.097], [6.149, 2.776, 16.568], [2.767, 8.897, 18.356], [7.25, 4.824, 22.502], [2.509, 1.51, 20.487], [4.408, 10.058, 24.522], [1.199, 4.239, 15.449], [9.654, 10.066, 24.514], [8.504, 1.316, 24.086], [7.248, 1.317, 22.5], [0.64, 9.965, 20.76], [5.949, 6.717, 20.917], [9.976, 1.319, 22.701], [4.721, 1.309, 22.7], [4.331, 3.52, 16.43], [1.097, 1.513, 18.962], [4.726, 4.812, 22.709], [3.256, 8.308, 24.097], [3.483, 3.158, 20.415], [4.235, 6.856, 18.066], [8.504, 4.816, 24.089], [9.644, 10.05, 19.28], [5.838, 10.062, 22.989], [9.013, 1.41, 20.013], [5.297, 6.81, 13.542], [1.526, 4.286, 18.682], [2.001, 1.321, 22.512], [4.724, 8.31, 22.706], [8.979, 8.314, 20.294], [7.214, 6.567, 24.468], [0.308, 8.174, 18.578], [0.595, 6.567, 22.997], [5.843, 6.562, 22.994], [3.26, 4.809, 24.102], [9.342, 6.658, 19.133], [5.002, 5.185, 18.536], [9.908, 6.079, 17.118], [3.074, 6.669, 19.893], [9.149, 9.172, 14.172], [1.55, 6.9, 14.331], [2.332, 7.835, 13.42], [10.136, 2.713, 17.292], [9.814, 10.106, 13.085], [10.036, 3.185, 19.499], [2.568, 6.193, 17.058], [8.5, 7.989, 13.498], [3.095, 7.179, 12.257], [8.771, 4.806, 19.651], [10.453, 0.206, 17.319], [8.541, 6.17, 12.284], [3.973, 0.689, 18.89], [3.246, 9.706, 20.595], [3.861, 9.696, 19.156], [0.694, 1.534, 17.43], [7.69, 10.014, 18.997], [1.918, 1.927, 16.654], [4.907, 7.26, 16.21], [6.57, 4.937, 19.989], [0.888, 7.552, 16.56], [5.075, 8.74, 18.95], [10.135, 8.786, 15.255], [5.777, 9.191, 14.744]]}, "structure_after_r2SCAN": {"cell_angstrom": [10.5, 10.5, 30.0], "elements": "Si O O Si O O O O O O O O O O Si O O O O Si O Si O Si O O O Si O O Si O Si Si O O O O O Si O O Si Si Si Si Si O O O O O O Si Si O O O Si Si Si Si O O O O O O Si Si O O O O Hf O O Hf Hf O O Hf O O O O O Hf Hf O O Hf Hf O O Hf O O O O O Hf O O O Hf Hf Hf O O Hf O O O Hf O O O O O O O O Hf O Hf Hf Hf Hf O O O O O O O O Hf Hf Hf Hf O O O P O P O O Lu O O O O O Lu O O P P O O O Lu Lu O O O", "tags": "100111110011010010000000101011011001100100010100000110010011110011111001221221222221111112221121211121212221121212221122112211212111221212221111111111111111111111111111", "positions_angstrom": [[5.994, 5.229, 10.057], [6.033, 1.217, 6.513], [3.886, 8.082, 8.829], [4.257, 5.953, 12.516], [1.491, 8.838, 12.595], [9.497, 7.511, 10.448], [0.07, 9.865, 10.511], [6.574, 3.702, 10.231], [4.447, 2.524, 8.239], [1.002, 2.716, 5.476], [1.937, 3.248, 12.363], [8.288, 1.673, 10.967], [8.086, 0.843, 8.198], [1.524, 7.673, 9.969], [3.244, 1.565, 8.769], [6.092, 9.52, 8.045], [0.449, 6.16, 11.993], [9.304, 9.105, 8.247], [6.905, 5.936, 6.241], [1.547, 9.244, 6.08], [5.449, 5.414, 8.492], [9.769, 4.477, 8.708], [0.288, 3.91, 7.608], [2.596, 6.413, 6.203], [6.06, 1.025, 10.137], [10.462, 9.365, 5.8], [7.966, 9.707, 10.318], [6.982, 0.121, 7.215], [3.347, 5.06, 13.472], [4.708, 5.334, 11.116], [2.14, 1.703, 6.091], [8.54, 4.114, 12.009], [6.562, -0.025, 14.293], [4.805, 9.402, 9.016], [7.857, 9.764, 6.146], [9.021, 3.345, 9.462], [6.299, 0.129, 12.699], [8.753, 5.523, 8.018], [1.642, 5.239, 5.605], [2.6, 1.935, 11.726], [5.622, 3.816, 6.34], [9.032, 7.354, 6.184], [8.516, 5.862, 6.454], [7.638, 0.732, 9.835], [4.952, 2.414, 6.689], [0.592, 10.078, 12.014], [9.152, 8.893, 6.612], [4.192, 6.049, 6.183], [2.104, 0.169, 5.539], [2.278, 7.878, 5.498], [9.487, 4.816, 5.593], [2.628, 2.084, 10.133], [3.48, 8.555, 14.16], [5.515, 5.344, 6.856], [2.284, 7.912, 8.58], [4.91, 9.467, 10.682], [2.138, 6.531, 7.758], [2.01, 1.713, 7.727], [9.334, 9.024, 9.84], [4.957, 7.82, 14.647], [0.41, 6.645, 10.478], [8.06, 3.279, 10.77], [3.814, 0.082, 8.607], [1.738, 9.137, 7.683], [0.263, 5.316, 9.652], [1.531, 0.813, 12.164], [7.083, 6.236, 10.647], [4.089, 1.291, 12.032], [5.307, 0.365, 11.444], [0.465, 4.179, 6.018], [3.65, 2.209, 5.741], [8.144, 10.184, 14.673], [6.89, 9.921, 24.075], [1.642, 2.91, 24.092], [6.656, 8.27, 19.891], [1.642, 9.915, 24.08], [4.085, 6.407, 24.141], [6.743, 1.166, 19.82], [5.514, 2.91, 22.601], [9.329, 2.914, 24.138], [6.889, 2.917, 24.068], [0.269, 9.915, 22.608], [9.331, 6.417, 24.132], [0.326, 6.341, 20.391], [6.163, 1.269, 15.118], [5.742, 10.023, 20.534], [0.701, 2.925, 20.58], [1.314, 4.844, 13.35], [2.424, 3.91, 16.633], [1.641, 6.417, 24.091], [4.085, 2.905, 24.136], [0.271, 2.916, 22.617], [2.124, 4.573, 20.096], [5.884, 2.842, 20.532], [9.654, 4.665, 22.323], [9.437, 4.444, 15.716], [1.678, 8.163, 22.128], [7.532, 4.026, 15.816], [7.2, 6.795, 18.465], [9.691, 5.288, 14.017], [6.926, 8.164, 22.123], [1.427, 8.027, 19.951], [9.652, 8.166, 22.317], [6.582, 2.257, 18.091], [1.681, 4.667, 22.135], [8.184, 8.165, 23.705], [2.934, 1.158, 23.714], [6.049, 2.812, 16.331], [2.529, 8.675, 17.928], [6.928, 4.673, 22.119], [2.186, 1.273, 20.115], [4.085, 9.907, 24.139], [1.061, 4.132, 15.209], [9.331, 9.915, 24.131], [8.181, 1.165, 23.702], [6.924, 1.166, 22.117], [0.411, 9.868, 20.394], [5.642, 6.569, 20.509], [9.653, 1.168, 22.318], [4.398, 1.158, 22.317], [4.168, 3.318, 16.09], [0.847, 1.367, 18.555], [4.403, 4.661, 22.326], [2.933, 8.157, 23.714], [3.196, 2.904, 20.066], [4.105, 6.614, 17.856], [8.181, 4.665, 23.706], [9.378, 9.93, 18.913], [5.515, 9.911, 22.606], [8.78, 1.268, 19.695], [5.359, 6.799, 13.412], [1.301, 4.089, 18.344], [1.678, 1.17, 22.129], [4.401, 8.159, 22.323], [8.697, 8.233, 19.95], [6.891, 6.416, 24.085], [0.071, 8.101, 18.312], [0.272, 6.416, 22.614], [5.52, 6.411, 22.611], [2.936, 4.658, 23.719], [9.118, 6.544, 18.831], [4.782, 4.884, 18.252], [9.825, 5.99, 16.912], [2.8, 6.482, 19.581], [9.143, 9.163, 14.068], [1.631, 6.935, 14.214], [2.41, 7.859, 13.29], [9.9, 2.578, 16.892], [9.86, 10.122, 13.046], [9.766, 3.034, 19.084], [2.482, 5.97, 16.803], [8.42, 8.075, 13.322], [3.139, 7.161, 12.129], [8.573, 4.69, 19.364], [10.168, 0.076, 16.95], [8.522, 6.197, 12.239], [3.684, 0.5, 18.414], [2.986, 9.55, 20.162], [3.598, 9.524, 18.716], [0.444, 1.385, 17.026], [7.419, 9.914, 18.632], [1.668, 1.732, 16.238], [4.821, 7.102, 16.039], [6.398, 4.739, 19.708], [0.883, 7.457, 16.401], [4.827, 8.588, 18.577], [10.123, 8.647, 15.087], [5.868, 9.111, 14.776]]}, "run_times": ["melt and quench of 2 cells with the learned potential PET-MAD, 64 runs (168 atoms): 2,691 to 5,800 s each on 4 vCPUs (AMD EPYC, Intel Xeon).", "r²SCAN relaxation, 128 runs (168 atoms): 142 to 1,393 s each on 16 vCPUs (AMD EPYC, Intel Xeon).", "HSE06 single point, 4 runs (168 atoms): 432 to 876 s each on 16 vCPUs (AMD EPYC, Intel Xeon)."]}